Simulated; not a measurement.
{"formula": "SrPt2SnGe", "space_group": "P4/nmm", "property": "optical response and colour of a metal", "method": {"name": "r²SCAN", "program": "dft", "known_error": "In our tests on 21 metals, its reflectance near 633 nm missed the measured one by 4 percentage points in the median, but by 19 to 28 in copper, TiN and AuAl₂, and in an earlier test by 38 in VN."}, "notes": ["The spectrum is that of independent particles, without local fields or spin–orbit coupling. The free electrons' damping isn't calculated, but taken as 0.1 eV. The transitions between bands are smeared by 0.1 eV, and their lifetimes, which would smooth peaks and dips, are left out.", "A reflectance is a flat surface's at normal incidence, and the colour is that of its mirror reflection in daylight. They and ε are means over polarisations. The film is free-standing and has that mean ε, and the sunlight is AM1.5G. The sphere is far smaller than the wavelength, and a value for a range is a mean over photon energy.", "The lowest plasmon is taken as the first energy at which ε₁ rises through zero with an ε₂ under 2, or under 5 if that zero is sharp. The strongest peak of energy loss can lie far higher. Over 8 eV ε₁ often grazes zero, so the plasmon can be many eV wide, and another zero could have counted. Its energy hasn't been tested against measurement."], "values": {"unscreened_plasma_energy_of_free_electrons_eV": 4.8, "least_unscreened_plasma_energy_over_polarisations_eV": 3.3, "polarisation_of_plasmon_and_onset": "across c", "lowest_plasmon_eV": 13.42, "interband_onset_eV": null, "reflectance_percent": {"450 nm": 54, "550 nm": 59, "633 nm": 62, "650 nm": 63}, "permittivity_at_633_nm": {"ε1": -8.6, "ε2": 16}, "interband_ε2": {"0.5 eV": 42, "0.75 eV": 36, "1 eV": 36, "1.25 eV": 27, "1.5 eV": 22, "2 eV": 15, "3 eV": 5.8, "5 eV": 6.6}, "plasmonic_quality_−ε1/ε2_at_633_nm": 0.55, "colour_CIELAB": {"L*": 82, "a*": -1, "b*": 6, "C*": 6}, "sunlight_absorbed_by_an_opaque_piece_percent": 37, "daylight_through_a_10_nm_film_percent": 33, "width_of_hyperbolic_range_eV": 0.0, "absorption_of_a_small_sphere_in_water_um2_per_um3": {"400 to 700 nm": 29, "700 to 1350 nm": 5.7}, "mean_interband_ε2_from_800_to_2500_nm": 32}, "structure": {"origin_choice": 2, "cell": {"a": 4.52, "c": 10.395}, "sites": [["Sr", "2c", 0.25, 0.25, 0.2368], ["Pt", "2a", 0.75, 0.25, 0], ["Pt", "2c", 0.25, 0.25, 0.646], ["Sn", "2b", 0.75, 0.25, 0.5], ["Ge", "2c", 0.25, 0.25, 0.8853]], "relaxed_in": "r²SCAN", "starting_structure": "a guess, made by putting other elements into another crystal's structure, and relaxing or resizing it with learned potentials"}, "ground_state": {"method": "r²SCAN", "program": "dft", "energy_above_hull_meV_per_atom": 5, "magnetic_order": "none"}, "notes_on_the_results": {"notes": ["The free electrons' plasma energy is 4.80 eV (5.4 across c and 3.3 along c). The plasmon is given for light polarised across c, where the crystal conducts best. That polarisation's ε₁ first rises through zero at 3.55 eV, but with an ε₂ of 6.2 that is too damped to count as a plasmon. The lowest zero that is sharp, or has little loss, is the plasmon at 13.42 eV. By axis, the lowest plasmons are: none under 8 eV (a zero at 3.55 eV is too damped) across c and 3.13 eV (a zero at 0.60 eV is too damped) along c.", "Up to 8 eV, the mean ε₂ of the transitions between bands has a local peak of 7.4 at 5.4 eV. For light polarised across c, the ε₂ of the transitions between bands is already over 1 at 0.3 eV, the lowest energy that is looked at, so no onset is given. A clear window, in which it stays under 1 just above the plasmon, is looked for only where the plasmon lies under 5 eV.", "At 633 nm, by axis, ε is −6.2 + 15i across c and −14 + 18i along c. Depending on the polarisation, it reflects 59% across c and 70% along c, a contrast of 11 points.", "Between 0.5 and 5 eV, a small sphere of it in water absorbs with its most prominent peak at 2.93 eV, where its cross-section for each volume is 58 μm² per μm³ and ε is −2.8 + 3.2i for the polarisation that absorbs most. The sphere's plasmon needs ε₁ near −3.5 and a small ε₂.", "From 5.58 eV to 6.15 eV, ε₁ is negative for one polarisation and positive for another, and that is the widest of several such stretches. But to count as hyperbolic it has to be larger in size than ε₂ in both, and no such range is 0.05 eV wide. Within that stretch it comes nearest at 6.00 eV, where ε is 0.83 + 6.6i across c and −0.47 + 6.5i along c."]}, "run_times": {"this_property": ["r²SCAN single point with independent-particle optics (10 atoms, 294 k-points, 147-point k-mesh for the optics, 169 bands, k·p interpolation between the k-points): 1.9 min on 4 vCPUs (AMD EPYC)."]}}